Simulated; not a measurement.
{"series": "XPS shifts: perfect cells of amorphous In–Ga–Zn oxides with In:Ga = 3:1", "what_changes": "Zn's share of the cations, and the rate of cooling where the members' names differ in it", "about": "These values are gathered from the members' own records, and the series may have further members that aren't given here. A pair of members is compared in the methods that have both. The methods disagree on it if two put it in opposite orders, each by more than any stated margin, and it's otherwise too close to tell if one is within that margin. Signs are counted likewise. A percentage is null where the mean size is within the margin. Agreement between methods doesn't show that they're right.", "quantities": [{"quantity": "the standard deviation over a film of the Ga 2p shift of an atom drawn at random, with the hole, in eV", "methods_and_checks": ["Plane-wave PAW DFT in VASP 6.6.1, with the potentials In_d, Ga_d_GW, Zn, O and H, at 450 eV, in a periodic amorphous cell of about 72 metal atoms, made self-consistent at the one k-point (¼, ¼, ¼). Each run begins with a rough one in PBEsol, which in a charged cell gives a BRMIX warning, as it starts from neutral atoms. Every run is a single point at a structure that r²SCAN relaxed in our DFT code, in a cell that a learned potential had quenched. r²SCAN and LAK are meta-GGAs, and HSE06 is a screened hybrid. A shift is a core electron's binding energy, as XPS sees it, less its element's mean in the perfect cell. An initial-state shift has no hole, and is that of the depth of r²SCAN's 1s level, for the metals too. A shift with the hole comes from the cost in total energy of taking an electron from one atom's O 1s, In 3d, Ga 2p or Zn 2p shell and out of the cell, while the valence electrons relax, without spin, and the atoms and the other core electrons are held. That cost less the 1s level's depth is set against its mean over eight O, or two atoms of that metal, drawn at random from the perfect cell, and the difference is added to the initial-state shift. So a cell's drawn atoms of one element have the same mean shift in every method, and the methods' agreement on the metals is partly by construction. The crystals were relaxed in r²SCAN in VASP, and then run likewise. In, Ga and Zn count as bonded to O within 2.65, 2.35 and 2.5 Å, and to H within 2.45, 2.2 and 2.25, and H to O within 1.3. An initial-state shift can have the wrong sign beside a defect: in our first 450 or so defects, r²SCAN's hole added 0.4 to 1.0 eV at a hydroxyl, and took 0.3 to 1.0 eV from a metal with trapped electrons, 0.2 ± 0.1 from a hydride's metal and 0.1 ± 0.2 from an O beside a vacancy. Beside a charged defect that was alone, with no free carriers, the shifts would be roughly 0.2 eV higher for each positive charge and lower for each negative one, which can be 100% of them, and that isn't added. The few drawn atoms leave the zero of the shifts with a hole unsure by about 0.04 eV, or 8% of a shift of 0.5 eV. In five defects' cells, a cutoff of 600 eV or four k-points moved r²SCAN's shifts by at most 0.01 eV, or 2% of their mean size. Between gases, such shifts were within about 5% of those of PySCF with all electrons, though each metal had only two or three gases. No larger cell was tried, and no second code has repeated a film. Against hydroxyls' measured O 1s shifts in eight crystalline hydroxides and oxyhydroxides, r²SCAN's were 14% (0.16 eV) off on average, mostly too small, which passes our bar of 25%. LAK's and HSE06's were 12% off. In amorphous InGaZnO₄, ZnGa₂O₄ and ZnAl₂O₄, seven separations of O 1s from a metal's line, less the same in that metal's own oxide, were 92% (0.23 eV) off in r²SCAN, which misses that bar, though the sources themselves scatter by 0.1 to 0.3 eV. The shifts of metal–metal bonds in GaSe and InSe had the right sign and were 33% too small, but are too few for a test. No shift at a vacancy or a hydride was checked. The methods share their atoms, so they can agree on a difference that is only the sample's scatter."], "members": [{"member": "In:Ga:Zn = 3:1:0, cooled at 10 K/ps", "note": "Over 16 values, with a standard error of about 0.04.", "r²SCAN": 0.23, "LAK": 0.23, "HSE06": 0.23}, {"member": "In:Ga:Zn = 3:1:1, cooled at 10 K/ps", "note": "Over 16 values, with a standard error of about 0.04.", "r²SCAN": 0.23, "LAK": 0.25, "HSE06": 0.24}, {"member": "In:Ga:Zn = 3:1:2, cooled at 10 K/ps", "note": "Over 14 values, with a standard error of about 0.03.", "r²SCAN": 0.17, "LAK": 0.17, "HSE06": 0.18}], "agreement": {"margin": 0.06, "all methods": {"on_each_member's_sign": {"agree": 3, "disagree": 0}, "on_each_pair's_order": {"agree": 0, "disagree": 0, "too_close_to_tell": 3}}, "LAK against r²SCAN": {"on_each_member's_sign": {"agree": 3, "disagree": 0}, "on_each_pair's_order": {"agree": 0, "disagree": 0, "too_close_to_tell": 3}, "mean_difference": 0.00667, "mean_absolute_difference_as_percent_of_the_mean_size": 3.2, "mean_absolute_difference_in_changes_between_members_as_percent_of_their_mean_size": null}, "HSE06 against r²SCAN": {"on_each_member's_sign": {"agree": 3, "disagree": 0}, "on_each_pair's_order": {"agree": 0, "disagree": 0, "too_close_to_tell": 3}, "mean_difference": 0.00667, "mean_absolute_difference_as_percent_of_the_mean_size": 3.2, "mean_absolute_difference_in_changes_between_members_as_percent_of_their_mean_size": null}}}, {"quantity": "the standard deviation over a film of the In 3d shift of an atom drawn at random, with the hole, in eV", "methods_and_checks": ["Plane-wave PAW DFT in VASP 6.6.1, with the potentials In_d, Ga_d_GW, Zn, O and H, at 450 eV, in a periodic amorphous cell of about 72 metal atoms, made self-consistent at the one k-point (¼, ¼, ¼). Each run begins with a rough one in PBEsol, which in a charged cell gives a BRMIX warning, as it starts from neutral atoms. Every run is a single point at a structure that r²SCAN relaxed in our DFT code, in a cell that a learned potential had quenched. r²SCAN and LAK are meta-GGAs, and HSE06 is a screened hybrid. A shift is a core electron's binding energy, as XPS sees it, less its element's mean in the perfect cell. An initial-state shift has no hole, and is that of the depth of r²SCAN's 1s level, for the metals too. A shift with the hole comes from the cost in total energy of taking an electron from one atom's O 1s, In 3d, Ga 2p or Zn 2p shell and out of the cell, while the valence electrons relax, without spin, and the atoms and the other core electrons are held. That cost less the 1s level's depth is set against its mean over eight O, or two atoms of that metal, drawn at random from the perfect cell, and the difference is added to the initial-state shift. So a cell's drawn atoms of one element have the same mean shift in every method, and the methods' agreement on the metals is partly by construction. The crystals were relaxed in r²SCAN in VASP, and then run likewise. In, Ga and Zn count as bonded to O within 2.65, 2.35 and 2.5 Å, and to H within 2.45, 2.2 and 2.25, and H to O within 1.3. An initial-state shift can have the wrong sign beside a defect: in our first 450 or so defects, r²SCAN's hole added 0.4 to 1.0 eV at a hydroxyl, and took 0.3 to 1.0 eV from a metal with trapped electrons, 0.2 ± 0.1 from a hydride's metal and 0.1 ± 0.2 from an O beside a vacancy. Beside a charged defect that was alone, with no free carriers, the shifts would be roughly 0.2 eV higher for each positive charge and lower for each negative one, which can be 100% of them, and that isn't added. The few drawn atoms leave the zero of the shifts with a hole unsure by about 0.04 eV, or 8% of a shift of 0.5 eV. In five defects' cells, a cutoff of 600 eV or four k-points moved r²SCAN's shifts by at most 0.01 eV, or 2% of their mean size. Between gases, such shifts were within about 5% of those of PySCF with all electrons, though each metal had only two or three gases. No larger cell was tried, and no second code has repeated a film. Against hydroxyls' measured O 1s shifts in eight crystalline hydroxides and oxyhydroxides, r²SCAN's were 14% (0.16 eV) off on average, mostly too small, which passes our bar of 25%. LAK's and HSE06's were 12% off. In amorphous InGaZnO₄, ZnGa₂O₄ and ZnAl₂O₄, seven separations of O 1s from a metal's line, less the same in that metal's own oxide, were 92% (0.23 eV) off in r²SCAN, which misses that bar, though the sources themselves scatter by 0.1 to 0.3 eV. The shifts of metal–metal bonds in GaSe and InSe had the right sign and were 33% too small, but are too few for a test. No shift at a vacancy or a hydride was checked. The methods share their atoms, so they can agree on a difference that is only the sample's scatter."], "members": [{"member": "In:Ga:Zn = 3:1:0, cooled at 10 K/ps", "note": "Over 16 values, with a standard error of about 0.04.", "r²SCAN": 0.22, "LAK": 0.23, "HSE06": 0.23}, {"member": "In:Ga:Zn = 3:1:1, cooled at 10 K/ps", "note": "Over 16 values, with a standard error of about 0.05.", "r²SCAN": 0.25, "LAK": 0.26, "HSE06": 0.26}, {"member": "In:Ga:Zn = 3:1:2, cooled at 10 K/ps", "note": "Over 14 values, with a standard error of about 0.04.", "r²SCAN": 0.21, "LAK": 0.22, "HSE06": 0.22}], "agreement": {"margin": 0.06, "all methods": {"on_each_member's_sign": {"agree": 3, "disagree": 0}, "on_each_pair's_order": {"agree": 0, "disagree": 0, "too_close_to_tell": 3}}, "LAK against r²SCAN": {"on_each_member's_sign": {"agree": 3, "disagree": 0}, "on_each_pair's_order": {"agree": 0, "disagree": 0, "too_close_to_tell": 3}, "mean_difference": 0.01, "mean_absolute_difference_as_percent_of_the_mean_size": 4.4, "mean_absolute_difference_in_changes_between_members_as_percent_of_their_mean_size": null}, "HSE06 against r²SCAN": {"on_each_member's_sign": {"agree": 3, "disagree": 0}, "on_each_pair's_order": {"agree": 0, "disagree": 0, "too_close_to_tell": 3}, "mean_difference": 0.01, "mean_absolute_difference_as_percent_of_the_mean_size": 4.4, "mean_absolute_difference_in_changes_between_members_as_percent_of_their_mean_size": null}}}, {"quantity": "the standard deviation over a film of the O 1s shift of an atom drawn at random, with the hole, in eV", "methods_and_checks": ["Plane-wave PAW DFT in VASP 6.6.1, with the potentials In_d, Ga_d_GW, Zn, O and H, at 450 eV, in a periodic amorphous cell of about 72 metal atoms, made self-consistent at the one k-point (¼, ¼, ¼). Each run begins with a rough one in PBEsol, which in a charged cell gives a BRMIX warning, as it starts from neutral atoms. Every run is a single point at a structure that r²SCAN relaxed in our DFT code, in a cell that a learned potential had quenched. r²SCAN and LAK are meta-GGAs, and HSE06 is a screened hybrid. A shift is a core electron's binding energy, as XPS sees it, less its element's mean in the perfect cell. An initial-state shift has no hole, and is that of the depth of r²SCAN's 1s level, for the metals too. A shift with the hole comes from the cost in total energy of taking an electron from one atom's O 1s, In 3d, Ga 2p or Zn 2p shell and out of the cell, while the valence electrons relax, without spin, and the atoms and the other core electrons are held. That cost less the 1s level's depth is set against its mean over eight O, or two atoms of that metal, drawn at random from the perfect cell, and the difference is added to the initial-state shift. So a cell's drawn atoms of one element have the same mean shift in every method, and the methods' agreement on the metals is partly by construction. The crystals were relaxed in r²SCAN in VASP, and then run likewise. In, Ga and Zn count as bonded to O within 2.65, 2.35 and 2.5 Å, and to H within 2.45, 2.2 and 2.25, and H to O within 1.3. An initial-state shift can have the wrong sign beside a defect: in our first 450 or so defects, r²SCAN's hole added 0.4 to 1.0 eV at a hydroxyl, and took 0.3 to 1.0 eV from a metal with trapped electrons, 0.2 ± 0.1 from a hydride's metal and 0.1 ± 0.2 from an O beside a vacancy. Beside a charged defect that was alone, with no free carriers, the shifts would be roughly 0.2 eV higher for each positive charge and lower for each negative one, which can be 100% of them, and that isn't added. The few drawn atoms leave the zero of the shifts with a hole unsure by about 0.04 eV, or 8% of a shift of 0.5 eV. In five defects' cells, a cutoff of 600 eV or four k-points moved r²SCAN's shifts by at most 0.01 eV, or 2% of their mean size. Between gases, such shifts were within about 5% of those of PySCF with all electrons, though each metal had only two or three gases. No larger cell was tried, and no second code has repeated a film. Against hydroxyls' measured O 1s shifts in eight crystalline hydroxides and oxyhydroxides, r²SCAN's were 14% (0.16 eV) off on average, mostly too small, which passes our bar of 25%. LAK's and HSE06's were 12% off. In amorphous InGaZnO₄, ZnGa₂O₄ and ZnAl₂O₄, seven separations of O 1s from a metal's line, less the same in that metal's own oxide, were 92% (0.23 eV) off in r²SCAN, which misses that bar, though the sources themselves scatter by 0.1 to 0.3 eV. The shifts of metal–metal bonds in GaSe and InSe had the right sign and were 33% too small, but are too few for a test. No shift at a vacancy or a hydride was checked. The methods share their atoms, so they can agree on a difference that is only the sample's scatter."], "members": [{"member": "In:Ga:Zn = 3:1:0, cooled at 10 K/ps", "note": "Over 64 values, with a standard error of about 0.03.", "r²SCAN": 0.37, "LAK": 0.38, "HSE06": 0.38}, {"member": "In:Ga:Zn = 3:1:1, cooled at 10 K/ps", "note": "Over 64 values, with a standard error of about 0.03.", "r²SCAN": 0.39, "LAK": 0.39, "HSE06": 0.4}, {"member": "In:Ga:Zn = 3:1:2, cooled at 10 K/ps", "note": "Over 56 values, with a standard error of about 0.04.", "r²SCAN": 0.37, "LAK": 0.37, "HSE06": 0.38}], "agreement": {"margin": 0.05, "all methods": {"on_each_member's_sign": {"agree": 3, "disagree": 0}, "on_each_pair's_order": {"agree": 0, "disagree": 0, "too_close_to_tell": 3}}, "LAK against r²SCAN": {"on_each_member's_sign": {"agree": 3, "disagree": 0}, "on_each_pair's_order": {"agree": 0, "disagree": 0, "too_close_to_tell": 3}, "mean_difference": 0.00333, "mean_absolute_difference_as_percent_of_the_mean_size": 0.9, "mean_absolute_difference_in_changes_between_members_as_percent_of_their_mean_size": null}, "HSE06 against r²SCAN": {"on_each_member's_sign": {"agree": 3, "disagree": 0}, "on_each_pair's_order": {"agree": 0, "disagree": 0, "too_close_to_tell": 3}, "mean_difference": 0.01, "mean_absolute_difference_as_percent_of_the_mean_size": 2.7, "mean_absolute_difference_in_changes_between_members_as_percent_of_their_mean_size": null}}}, {"quantity": "the mean over a film of the binding energy of O 1s less Ga 2p's, less the same in crystalline β-Ga₂O₃, in eV", "methods_and_checks": ["Plane-wave PAW DFT in VASP 6.6.1, with the potentials In_d, Ga_d_GW, Zn, O and H, at 450 eV, in a periodic amorphous cell of about 72 metal atoms, made self-consistent at the one k-point (¼, ¼, ¼). Each run begins with a rough one in PBEsol, which in a charged cell gives a BRMIX warning, as it starts from neutral atoms. Every run is a single point at a structure that r²SCAN relaxed in our DFT code, in a cell that a learned potential had quenched. r²SCAN and LAK are meta-GGAs, and HSE06 is a screened hybrid. A shift is a core electron's binding energy, as XPS sees it, less its element's mean in the perfect cell. An initial-state shift has no hole, and is that of the depth of r²SCAN's 1s level, for the metals too. A shift with the hole comes from the cost in total energy of taking an electron from one atom's O 1s, In 3d, Ga 2p or Zn 2p shell and out of the cell, while the valence electrons relax, without spin, and the atoms and the other core electrons are held. That cost less the 1s level's depth is set against its mean over eight O, or two atoms of that metal, drawn at random from the perfect cell, and the difference is added to the initial-state shift. So a cell's drawn atoms of one element have the same mean shift in every method, and the methods' agreement on the metals is partly by construction. The crystals were relaxed in r²SCAN in VASP, and then run likewise. In, Ga and Zn count as bonded to O within 2.65, 2.35 and 2.5 Å, and to H within 2.45, 2.2 and 2.25, and H to O within 1.3. An initial-state shift can have the wrong sign beside a defect: in our first 450 or so defects, r²SCAN's hole added 0.4 to 1.0 eV at a hydroxyl, and took 0.3 to 1.0 eV from a metal with trapped electrons, 0.2 ± 0.1 from a hydride's metal and 0.1 ± 0.2 from an O beside a vacancy. Beside a charged defect that was alone, with no free carriers, the shifts would be roughly 0.2 eV higher for each positive charge and lower for each negative one, which can be 100% of them, and that isn't added. The few drawn atoms leave the zero of the shifts with a hole unsure by about 0.04 eV, or 8% of a shift of 0.5 eV. In five defects' cells, a cutoff of 600 eV or four k-points moved r²SCAN's shifts by at most 0.01 eV, or 2% of their mean size. Between gases, such shifts were within about 5% of those of PySCF with all electrons, though each metal had only two or three gases. No larger cell was tried, and no second code has repeated a film. Against hydroxyls' measured O 1s shifts in eight crystalline hydroxides and oxyhydroxides, r²SCAN's were 14% (0.16 eV) off on average, mostly too small, which passes our bar of 25%. LAK's and HSE06's were 12% off. In amorphous InGaZnO₄, ZnGa₂O₄ and ZnAl₂O₄, seven separations of O 1s from a metal's line, less the same in that metal's own oxide, were 92% (0.23 eV) off in r²SCAN, which misses that bar, though the sources themselves scatter by 0.1 to 0.3 eV. The shifts of metal–metal bonds in GaSe and InSe had the right sign and were 33% too small, but are too few for a test. No shift at a vacancy or a hydride was checked. The methods share their atoms, so they can agree on a difference that is only the sample's scatter."], "members": [{"member": "In:Ga:Zn = 3:1:0, cooled at 10 K/ps", "note": "Over 8 values, with a standard error of about 0.02.", "r²SCAN": -0.43, "LAK": -0.4, "HSE06": -0.41}, {"member": "In:Ga:Zn = 3:1:1, cooled at 10 K/ps", "note": "Over 8 values, with a standard error of about 0.01.", "r²SCAN": -0.41, "LAK": -0.39, "HSE06": -0.4}, {"member": "In:Ga:Zn = 3:1:2, cooled at 10 K/ps", "note": "Over 7 values, with a standard error of about 0.03.", "r²SCAN": -0.39, "LAK": -0.38, "HSE06": -0.39}], "agreement": {"margin": 0.04, "all methods": {"on_each_member's_sign": {"agree": 3, "disagree": 0}, "on_each_pair's_order": {"agree": 0, "disagree": 0, "too_close_to_tell": 3}}, "LAK against r²SCAN": {"on_each_member's_sign": {"agree": 3, "disagree": 0}, "on_each_pair's_order": {"agree": 0, "disagree": 0, "too_close_to_tell": 3}, "mean_difference": 0.02, "mean_absolute_difference_as_percent_of_the_mean_size": 4.9, "mean_absolute_difference_in_changes_between_members_as_percent_of_their_mean_size": null}, "HSE06 against r²SCAN": {"on_each_member's_sign": {"agree": 3, "disagree": 0}, "on_each_pair's_order": {"agree": 0, "disagree": 0, "too_close_to_tell": 3}, "mean_difference": 0.01, "mean_absolute_difference_as_percent_of_the_mean_size": 2.4, "mean_absolute_difference_in_changes_between_members_as_percent_of_their_mean_size": null}}}, {"quantity": "the mean over a film of the binding energy of O 1s less In 3d's, less the same in crystalline In₂O₃, in eV", "methods_and_checks": ["Plane-wave PAW DFT in VASP 6.6.1, with the potentials In_d, Ga_d_GW, Zn, O and H, at 450 eV, in a periodic amorphous cell of about 72 metal atoms, made self-consistent at the one k-point (¼, ¼, ¼). Each run begins with a rough one in PBEsol, which in a charged cell gives a BRMIX warning, as it starts from neutral atoms. Every run is a single point at a structure that r²SCAN relaxed in our DFT code, in a cell that a learned potential had quenched. r²SCAN and LAK are meta-GGAs, and HSE06 is a screened hybrid. A shift is a core electron's binding energy, as XPS sees it, less its element's mean in the perfect cell. An initial-state shift has no hole, and is that of the depth of r²SCAN's 1s level, for the metals too. A shift with the hole comes from the cost in total energy of taking an electron from one atom's O 1s, In 3d, Ga 2p or Zn 2p shell and out of the cell, while the valence electrons relax, without spin, and the atoms and the other core electrons are held. That cost less the 1s level's depth is set against its mean over eight O, or two atoms of that metal, drawn at random from the perfect cell, and the difference is added to the initial-state shift. So a cell's drawn atoms of one element have the same mean shift in every method, and the methods' agreement on the metals is partly by construction. The crystals were relaxed in r²SCAN in VASP, and then run likewise. In, Ga and Zn count as bonded to O within 2.65, 2.35 and 2.5 Å, and to H within 2.45, 2.2 and 2.25, and H to O within 1.3. An initial-state shift can have the wrong sign beside a defect: in our first 450 or so defects, r²SCAN's hole added 0.4 to 1.0 eV at a hydroxyl, and took 0.3 to 1.0 eV from a metal with trapped electrons, 0.2 ± 0.1 from a hydride's metal and 0.1 ± 0.2 from an O beside a vacancy. Beside a charged defect that was alone, with no free carriers, the shifts would be roughly 0.2 eV higher for each positive charge and lower for each negative one, which can be 100% of them, and that isn't added. The few drawn atoms leave the zero of the shifts with a hole unsure by about 0.04 eV, or 8% of a shift of 0.5 eV. In five defects' cells, a cutoff of 600 eV or four k-points moved r²SCAN's shifts by at most 0.01 eV, or 2% of their mean size. Between gases, such shifts were within about 5% of those of PySCF with all electrons, though each metal had only two or three gases. No larger cell was tried, and no second code has repeated a film. Against hydroxyls' measured O 1s shifts in eight crystalline hydroxides and oxyhydroxides, r²SCAN's were 14% (0.16 eV) off on average, mostly too small, which passes our bar of 25%. LAK's and HSE06's were 12% off. In amorphous InGaZnO₄, ZnGa₂O₄ and ZnAl₂O₄, seven separations of O 1s from a metal's line, less the same in that metal's own oxide, were 92% (0.23 eV) off in r²SCAN, which misses that bar, though the sources themselves scatter by 0.1 to 0.3 eV. The shifts of metal–metal bonds in GaSe and InSe had the right sign and were 33% too small, but are too few for a test. No shift at a vacancy or a hydride was checked. The methods share their atoms, so they can agree on a difference that is only the sample's scatter."], "members": [{"member": "In:Ga:Zn = 3:1:0, cooled at 10 K/ps", "note": "Over 8 values, with a standard error of about 0.01.", "r²SCAN": -0.03, "LAK": -0.02, "HSE06": -0.04}, {"member": "In:Ga:Zn = 3:1:1, cooled at 10 K/ps", "note": "Over 8 values, with a standard error of about 0.02.", "r²SCAN": 0.0, "LAK": 0.0, "HSE06": -0.02}, {"member": "In:Ga:Zn = 3:1:2, cooled at 10 K/ps", "note": "Over 7 values, with a standard error of about 0.02.", "r²SCAN": 0.02, "LAK": 0.02, "HSE06": -0.01}], "agreement": {"margin": 0.03, "all methods": {"on_each_member's_sign": {"agree": 0, "disagree": 0, "too_close_to_tell": 3}, "on_each_pair's_order": {"agree": 0, "disagree": 0, "too_close_to_tell": 3}}, "LAK against r²SCAN": {"on_each_member's_sign": {"agree": 0, "disagree": 0, "too_close_to_tell": 3}, "on_each_pair's_order": {"agree": 1, "disagree": 0, "too_close_to_tell": 2}, "mean_difference": 0.00333, "mean_absolute_difference_as_percent_of_the_mean_size": null, "mean_absolute_difference_in_changes_between_members_as_percent_of_their_mean_size": 20.0}, "HSE06 against r²SCAN": {"on_each_member's_sign": {"agree": 0, "disagree": 0, "too_close_to_tell": 3}, "on_each_pair's_order": {"agree": 0, "disagree": 0, "too_close_to_tell": 3}, "mean_difference": -0.02, "mean_absolute_difference_as_percent_of_the_mean_size": null, "mean_absolute_difference_in_changes_between_members_as_percent_of_their_mean_size": 40.0}}}, {"quantity": "the standard deviation over a film of the Zn 2p shift of an atom drawn at random, with the hole, in eV", "methods_and_checks": ["Plane-wave PAW DFT in VASP 6.6.1, with the potentials In_d, Ga_d_GW, Zn, O and H, at 450 eV, in a periodic amorphous cell of about 72 metal atoms, made self-consistent at the one k-point (¼, ¼, ¼). Each run begins with a rough one in PBEsol, which in a charged cell gives a BRMIX warning, as it starts from neutral atoms. Every run is a single point at a structure that r²SCAN relaxed in our DFT code, in a cell that a learned potential had quenched. r²SCAN and LAK are meta-GGAs, and HSE06 is a screened hybrid. A shift is a core electron's binding energy, as XPS sees it, less its element's mean in the perfect cell. An initial-state shift has no hole, and is that of the depth of r²SCAN's 1s level, for the metals too. A shift with the hole comes from the cost in total energy of taking an electron from one atom's O 1s, In 3d, Ga 2p or Zn 2p shell and out of the cell, while the valence electrons relax, without spin, and the atoms and the other core electrons are held. That cost less the 1s level's depth is set against its mean over eight O, or two atoms of that metal, drawn at random from the perfect cell, and the difference is added to the initial-state shift. So a cell's drawn atoms of one element have the same mean shift in every method, and the methods' agreement on the metals is partly by construction. The crystals were relaxed in r²SCAN in VASP, and then run likewise. In, Ga and Zn count as bonded to O within 2.65, 2.35 and 2.5 Å, and to H within 2.45, 2.2 and 2.25, and H to O within 1.3. An initial-state shift can have the wrong sign beside a defect: in our first 450 or so defects, r²SCAN's hole added 0.4 to 1.0 eV at a hydroxyl, and took 0.3 to 1.0 eV from a metal with trapped electrons, 0.2 ± 0.1 from a hydride's metal and 0.1 ± 0.2 from an O beside a vacancy. Beside a charged defect that was alone, with no free carriers, the shifts would be roughly 0.2 eV higher for each positive charge and lower for each negative one, which can be 100% of them, and that isn't added. The few drawn atoms leave the zero of the shifts with a hole unsure by about 0.04 eV, or 8% of a shift of 0.5 eV. In five defects' cells, a cutoff of 600 eV or four k-points moved r²SCAN's shifts by at most 0.01 eV, or 2% of their mean size. Between gases, such shifts were within about 5% of those of PySCF with all electrons, though each metal had only two or three gases. No larger cell was tried, and no second code has repeated a film. Against hydroxyls' measured O 1s shifts in eight crystalline hydroxides and oxyhydroxides, r²SCAN's were 14% (0.16 eV) off on average, mostly too small, which passes our bar of 25%. LAK's and HSE06's were 12% off. In amorphous InGaZnO₄, ZnGa₂O₄ and ZnAl₂O₄, seven separations of O 1s from a metal's line, less the same in that metal's own oxide, were 92% (0.23 eV) off in r²SCAN, which misses that bar, though the sources themselves scatter by 0.1 to 0.3 eV. The shifts of metal–metal bonds in GaSe and InSe had the right sign and were 33% too small, but are too few for a test. No shift at a vacancy or a hydride was checked. The methods share their atoms, so they can agree on a difference that is only the sample's scatter."], "members": [{"member": "In:Ga:Zn = 3:1:1, cooled at 10 K/ps", "note": "Over 16 values, with a standard error of about 0.06.", "r²SCAN": 0.32, "LAK": 0.32, "HSE06": 0.33}, {"member": "In:Ga:Zn = 3:1:2, cooled at 10 K/ps", "note": "Over 14 values, with a standard error of about 0.04.", "r²SCAN": 0.19, "LAK": 0.19, "HSE06": 0.2}], "agreement": {"margin": 0.08, "all methods": {"on_each_member's_sign": {"agree": 2, "disagree": 0}, "on_each_pair's_order": {"agree": 1, "disagree": 0}}, "LAK against r²SCAN": {"on_each_member's_sign": {"agree": 2, "disagree": 0}, "on_each_pair's_order": {"agree": 1, "disagree": 0}, "mean_difference": 0.0, "mean_absolute_difference_as_percent_of_the_mean_size": 0.0, "mean_absolute_difference_in_changes_between_members_as_percent_of_their_mean_size": 0.0}, "HSE06 against r²SCAN": {"on_each_member's_sign": {"agree": 2, "disagree": 0}, "on_each_pair's_order": {"agree": 1, "disagree": 0}, "mean_difference": 0.01, "mean_absolute_difference_as_percent_of_the_mean_size": 3.9, "mean_absolute_difference_in_changes_between_members_as_percent_of_their_mean_size": 0.0}}}, {"quantity": "the mean over a film of the binding energy of O 1s less Zn 2p's, less the same in crystalline ZnO, in eV", "methods_and_checks": ["Plane-wave PAW DFT in VASP 6.6.1, with the potentials In_d, Ga_d_GW, Zn, O and H, at 450 eV, in a periodic amorphous cell of about 72 metal atoms, made self-consistent at the one k-point (¼, ¼, ¼). Each run begins with a rough one in PBEsol, which in a charged cell gives a BRMIX warning, as it starts from neutral atoms. Every run is a single point at a structure that r²SCAN relaxed in our DFT code, in a cell that a learned potential had quenched. r²SCAN and LAK are meta-GGAs, and HSE06 is a screened hybrid. A shift is a core electron's binding energy, as XPS sees it, less its element's mean in the perfect cell. An initial-state shift has no hole, and is that of the depth of r²SCAN's 1s level, for the metals too. A shift with the hole comes from the cost in total energy of taking an electron from one atom's O 1s, In 3d, Ga 2p or Zn 2p shell and out of the cell, while the valence electrons relax, without spin, and the atoms and the other core electrons are held. That cost less the 1s level's depth is set against its mean over eight O, or two atoms of that metal, drawn at random from the perfect cell, and the difference is added to the initial-state shift. So a cell's drawn atoms of one element have the same mean shift in every method, and the methods' agreement on the metals is partly by construction. The crystals were relaxed in r²SCAN in VASP, and then run likewise. In, Ga and Zn count as bonded to O within 2.65, 2.35 and 2.5 Å, and to H within 2.45, 2.2 and 2.25, and H to O within 1.3. An initial-state shift can have the wrong sign beside a defect: in our first 450 or so defects, r²SCAN's hole added 0.4 to 1.0 eV at a hydroxyl, and took 0.3 to 1.0 eV from a metal with trapped electrons, 0.2 ± 0.1 from a hydride's metal and 0.1 ± 0.2 from an O beside a vacancy. Beside a charged defect that was alone, with no free carriers, the shifts would be roughly 0.2 eV higher for each positive charge and lower for each negative one, which can be 100% of them, and that isn't added. The few drawn atoms leave the zero of the shifts with a hole unsure by about 0.04 eV, or 8% of a shift of 0.5 eV. In five defects' cells, a cutoff of 600 eV or four k-points moved r²SCAN's shifts by at most 0.01 eV, or 2% of their mean size. Between gases, such shifts were within about 5% of those of PySCF with all electrons, though each metal had only two or three gases. No larger cell was tried, and no second code has repeated a film. Against hydroxyls' measured O 1s shifts in eight crystalline hydroxides and oxyhydroxides, r²SCAN's were 14% (0.16 eV) off on average, mostly too small, which passes our bar of 25%. LAK's and HSE06's were 12% off. In amorphous InGaZnO₄, ZnGa₂O₄ and ZnAl₂O₄, seven separations of O 1s from a metal's line, less the same in that metal's own oxide, were 92% (0.23 eV) off in r²SCAN, which misses that bar, though the sources themselves scatter by 0.1 to 0.3 eV. The shifts of metal–metal bonds in GaSe and InSe had the right sign and were 33% too small, but are too few for a test. No shift at a vacancy or a hydride was checked. The methods share their atoms, so they can agree on a difference that is only the sample's scatter."], "members": [{"member": "In:Ga:Zn = 3:1:1, cooled at 10 K/ps", "note": "Over 8 values, with a standard error of about 0.03.", "r²SCAN": -0.44, "LAK": -0.42, "HSE06": -0.4}, {"member": "In:Ga:Zn = 3:1:2, cooled at 10 K/ps", "note": "Over 7 values, with a standard error of about 0.02.", "r²SCAN": -0.41, "LAK": -0.38, "HSE06": -0.36}], "agreement": {"margin": 0.04, "all methods": {"on_each_member's_sign": {"agree": 2, "disagree": 0}, "on_each_pair's_order": {"agree": 0, "disagree": 0, "too_close_to_tell": 1}}, "LAK against r²SCAN": {"on_each_member's_sign": {"agree": 2, "disagree": 0}, "on_each_pair's_order": {"agree": 0, "disagree": 0, "too_close_to_tell": 1}, "mean_difference": 0.025, "mean_absolute_difference_as_percent_of_the_mean_size": 5.9, "mean_absolute_difference_in_changes_between_members_as_percent_of_their_mean_size": null}, "HSE06 against r²SCAN": {"on_each_member's_sign": {"agree": 2, "disagree": 0}, "on_each_pair's_order": {"agree": 0, "disagree": 0, "too_close_to_tell": 1}, "mean_difference": 0.045, "mean_absolute_difference_as_percent_of_the_mean_size": 10.6, "mean_absolute_difference_in_changes_between_members_as_percent_of_their_mean_size": null}}}]}